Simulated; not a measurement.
{"formula": "Mg3ZnO4", "space_group": "Cmmm", "property": "large polarons", "method": {"name": "r²SCAN, by Fröhlich's model and Feynman's solution of it, from the band masses, the Born charges and the vibrations at Γ", "program": "dft", "known_error": "In our tests on six simple semiconductors and halides, the electrons' coupling lay within 20% of the value that follows from measurements in five (listed by Devreese, arXiv:cond-mat/0004497) and was half of it in CuCl (whose measured phonon we took from memory), and holes, edges of d or f bands and compounds of Pb, Bi or Po weren't tested."}, "notes": ["Masses are in electron masses, at the polar phonons' energy from each band edge, and α is the Fröhlich coupling. The model leaves out short-range forces, which can trap a carrier whatever its α.", "Here k is in the reciprocal vectors of the cell that is given.", "The remaining notes are on the crystal's structure and ground state.", "The gap in r²SCAN is typically 20 to 30% too narrow, by our tests."], "structure": {"cell": {"a": 5.965, "b": 8.44, "c": 2.987}, "sites": [["Mg", "2a", 0, 0, 0], ["Mg", "4f", 0.25, 0.25, 0.5], ["Zn", "2b", 0.5, 0, 0], ["O", "4h", 0.2452, 0, 0.5], ["O", "4i", 0, 0.2473, 0]], "relaxed_in": "r²SCAN", "starting_structure": "a calculated one from the Alexandria database"}, "values": {"electron_frohlich_coupling": 1.65, "electron_polaron_binding_meV": 135, "electron_polaron_mass_m_e": 0.45, "hole_frohlich_coupling": null, "hole_polaron_binding_meV": null, "hole_polaron_mass_m_e": null, "mean_longitudinal_polar_phonon_meV": 80}, "ground_state": {"method": "r²SCAN", "program": "dft", "energy_above_hull_meV_per_atom": 24, "magnetic_order": "none"}, "notes_on_the_results": {"notes": ["ε∞ is 3.35 and ε₀ is 12.3, and 1/ε∞ − 1/ε₀, as a mean over directions, is 0.217. The longitudinal polar modes that screen most lie at about 85 meV.", "Electrons, at Γ: the conductivity mass is 0.33, and α uses ⟨√m⟩² = 0.33. Summed over the polar modes, α is 1.65, and with a mean phonon of 80 meV the length √(ħ/2mω) is 11.9 Å. The polaron is bound by 135 meV, and its mass is 0.45.", "Holes, at the zone-boundary point k = (0, 1, 0.5): the conductivity mass is 1.7, and α uses ⟨√m⟩² = 2.6, over 2 bands. Summed over the polar modes, α is 4.65, and with a mean phonon of 80 meV the length √(ħ/2mω) is 4.3 Å. The polaron is bound by 398 meV, and its mass is 8.5. With the band's anisotropy, the coupling is taken to add to the polaron's mass as α = 5.39 would in a round band. The bands' mixing, which is left out, would make the polaron heavier. By direction and band, the masses run from about 0.55 to 11 or more, so one mass stands for them only roughly. So heavy a carrier, with so short a length, may really be a small polaron, which this model doesn't describe. None of these numbers for the holes counts as a value, since in r²SCAN another valley at the zone-boundary point k = (0.5, 0.5, 0), or a flat stretch of the band, lies within 0.05 eV of their edge, and the model leaves that out."]}, "run_times": {"this_property": ["r²SCAN DFPT Γ-point phonons, permittivity and Born charges with their ground state (8 atoms, 120 k-points, further k-points of its own for the field's response): 10 s on 16 vCPUs (AMD EPYC).", "r²SCAN single point with band energies, 5 runs (8 atoms, 120 k-points): from 4 s (bands at 21 k-points) to 6 s (bands at 56 k-points) on 4 vCPUs (AMD EPYC), summing to 25 s.", "Together these used 4.3 vCPU-minutes."]}}